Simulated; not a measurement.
{"formula": "MgF2", "space_group": "P4_2/mnm", "property": "barrier to an ion's migration", "of": {"ion": "Mg", "charge": 2, "mechanism": "vacancy", "path": "the easiest"}, "method": {"name": "HSE06 in a supercell, on paths from nudged elastic bands in the learned potential PET-MAD", "program": "The DFT code, with UPET 0.3.1 and ASE 3.30 for the paths", "known_error": "In our tests on 21 barriers of charged defects in insulators, nearly all of them vacancies, HSE06 missed the measured one by 0.16 eV on average and was too low in 17, where r²SCAN missed by 0.13 eV."}, "notes": ["The barrier is the least energy, above the lowest form of one isolated vacancy, at which the hops that were found join into an endless path. The energy to make the vacancy, its binding to other defects, and zero-point motion are left out.", "The supercell has 48 atoms and repeats every 8.9 Å, with the crystal's lattice held. The vacancy is made by removing Mg²⁺, against a uniform background charge, so no polaron goes with it. The lattice is r²SCAN's, and HSE06's own could give another barrier. The potential has no notion of charge, so its own energies may be those of another charge.", "The potential's own figures and the size corrections come from structures that the learned potential PET-MAD relaxed and DFT didn't. The potential was trained on r²SCAN, and has no notion of charge.", "Each energy has its own size correction, for the strain between the defect and its periodic copies, which the potential finds in a cell of 288 atoms. By a sum over point charges, the charge's interaction with its copies makes the barrier too high by about 0.7 eV divided by the static permittivity, which wasn't calculated.", "HSE06 samples the supercell's whole zone with one special k-point.", "The search follows a limited number of forms and hops, and can miss a lower path.", "Fixed settings of the search for hops, unless a run says otherwise: BFGS relaxes the defect's forms to 0.015 eV/Å or for 150 steps, whichever comes first. Each hop is first relaxed halfway along, in up to 5 of the roomiest ways past the atoms in between. Only hops that may bear on a barrier, and a few more, get a band, by one of those ways. Another way gets one only if its middle lies below that band's top, so a lower way can be missed. A band starts with 5 to 9 images between its ends, and has springs of 1 eV/Å² and the improved tangent. FIRE moves it to 0.3 eV/Å or for 25 steps, and then, with its top image climbing and looser limits for the others, to 0.04 eV/Å or for 80 steps. A band that passes a resting place is split there. A top image that hasn't settled is then moved on its own, by BFGS. A hop is given up if its ends relax to other places, if over 0.12 eV/Å is left on its top image, or if an atom jumps over 2.2 Å between images. In a larger cell BFGS relaxes each form and saddle to 0.01 eV/Å or for 110 steps, with a saddle kept from moving along its unstable mode, or along its band if none is found. It counts as lost there if its fastest atom's distance to one of its 4 nearest neighbours changes by over 0.3 Å. Any band still running 120 minutes into the search is stopped, and so is any relaxation at 180 minutes.", "Fixed settings of the denser bands in PET-MAD: up to 12 hops that still have no saddle, and may decide the easiest path or the barrier that was asked for, get such bands from two starts, and keep the lower. Those have 7 to 35 images between their ends, whatever number the run has set, and springs of 5 eV/Å². FIRE moves them whole for up to 250 steps, and only then do their top images climb, by BFGS. They are given up 220 minutes into the search, and in this potential the search's other two limits on time are 180 minutes longer than usual.", "Fixed settings of DFT's correction of a hop: it takes up to 10 quasi-Newton steps, which start from the potential's force constants and move no atom over 0.2 Å. They end once the next is predicted to change the energy by under 0.02 eV, or 0.06 after the last that is allowed, and that change is added. A saddle whose first forces reach 0.15 eV/Å (rms) is also tested by a step off it, if any step is left. HSE06 takes its own such steps after the semilocal functional's, from that one's geometry and force constants wherever it has settled the cell.", "The remaining notes are on the crystal's structure and ground state.", "The gap of a halide in r²SCAN is typically 25 to 35% too narrow, by our tests."], "caution": "Some of these results are doubtful; see the notes after them.", "values": {"barrier_eV": 1.07, "path_crosses_the_crystal": "along c", "hops_calculated_in_DFT": [{"between": "two Mg sites", "length_Å": 3.05, "direction": "along c", "saddle_above_the_lowest_form_eV": 1.07}, {"between": "two Mg sites", "length_Å": 4.62, "direction": "along a", "saddle_above_the_lowest_form_eV": 1.21}], "neighbours_of_the_moving_ion": {"at_the_limiting_saddle": "3 F at 1.79 to 1.90 Å", "nearest_other_atom_there": "F at 2.21 Å", "nearest_F_there_had_they_not_moved": "1.45 to 1.83 Å", "nearest_F_when_it_is_on_its_lattice_site": "6 at 1.99 Å"}, "size_correction_in_the_barrier_eV": -0.16, "by_the_learned_potential_alone": {"barrier_eV": 1.04, "energies_along_the_limiting_hop_without_size_correction_eV": [0.0, 0.13, 0.77, 1.2, 1.12, 1.2, 0.73, 0.11, 0.0], "limiting_hop_bows_by_Å": 0.6}}, "structure": {"cell": {"a": 4.622, "c": 3.046}, "sites": [["Mg", "2a", 0, 0, 0], ["F", "4f", 0.303, 0.303, 0]], "relaxed_in": "r²SCAN", "starting_structure": "a calculated one from the Materials Project"}, "ground_state": {"method": "r²SCAN", "program": "dft", "energy_above_hull_meV_per_atom": 0, "magnetic_order": "none"}, "notes_on_the_results": {"notes": ["In the potential, and before any correction for the cell's size, the limiting hop has a resting place on the way, 0.08 eV below the saddle.", "For comparison, r²SCAN by the DFT code puts the limiting saddle 1.12 eV above the same form of the vacancy, with the same correction for the cell's size, where HSE06 has 1.07.", "On the vacancy and the saddle as r²SCAN had relaxed them, HSE06 found forces of 0.11 and 0.04 eV/Å (rms), for which the change from relaxing, under 0.02 eV, was only estimated.", "Of 3 candidate hops, the potential has a finished band for each. With no correction for the cell's size, it has the limiting hop's top at 1.20 eV. The lowest hop that this calculation left to the potential is one of 3.61 Å along ⟨111⟩, with its top at 1.63 eV.", "HSE06's barrier was sought only for the easiest path. In the semilocal functional, the easiest path takes 1.12 eV, and joining hops into one network in all three directions takes 1.25 eV, by a calculation that rests partly on structures which only the potential relaxed.", "In the supercell the potential has 1.20 eV for the saddle that limits its own easiest path, and on the same structures, with no atom moved, a second potential, PET-OMat, has 1.31 eV.", "The remaining notes are on the crystal's structure and ground state.", "The crystal's relaxation began in space group Pnnm with 6 atoms in the primitive cell, and ended within 0.03 Å of the higher symmetry of space group P4_2/mnm."]}, "run_times": {"this_property": ["HSE06 single point, 4 runs: from 5 s (6 atoms, 54 k-points) to 18 s (47 atoms, 1 k-point, charged cell) on 16 vCPUs (AMD EPYC), summing to 56 s.", "r²SCAN single point, 9 runs: from 4 s (6 atoms, 54 k-points) to 11 s (47 atoms, 1 k-point, charged cell) on 4 vCPUs (AMD EPYC), summing to 82 s.", "The learned potential PET-MAD, relaxations and nudged elastic bands for a vacancy's hops, then single points of the smaller cell in PET-OMat (47 atoms, at least 3 paths, minima and saddles relaxed again with 287 atoms): 7.0 min on 16 vCPUs (AMD EPYC).", "The learned potential PET-MAD, finite-difference Hessian to precondition DFT's steps, 3 runs (47 atoms): 39 to 42 s each on 4 vCPUs (AMD EPYC), summing to 2.0 min.", "Together these used 2.4 vCPU-hours."]}}